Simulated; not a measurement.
{"formula": "NaCaCl3", "space_group": "R-3", "property": "effective masses", "method": {"name": "r²SCAN+rVV10 without spin–orbit coupling or phonons, as the bare bands' conductivity masses, averaged over each edge's carriers at 300 K", "program": "The DFT code and BoltzTraP2 26.3.1", "known_error": "We have no test on bands as narrow as its holes', whose masses depend strongly on the functional, and whose real carriers often hop as small polarons, while in our tests the electrons' masses of 12 semiconductors were 8% off HSE06's."}, "notes": ["A carrier's mass is the harmonic mean over directions.", "The distance to the next band is the least at one k-point, among the states within 0.1 eV of the edge.", "The remaining notes are on the crystal's structure and ground state.", "The gap of a halide in r²SCAN+rVV10 is typically 25 to 35% too narrow, by our tests."], "values": {"electron_mass_mₑ": 0.44, "electron_masses_by_direction_mₑ": {"in the ab plane": 0.43, "along c": 0.47}, "electron_density_of_states_mass_mₑ": 0.43, "effective_density_of_conduction_states_at_300_K_per_cm3": 7.1e+18, "conduction_bottom_at": "Γ", "distance_to_the_next_conduction_band_eV": 0.67, "hole_mass_mₑ": 3.6, "hole_masses_by_direction_mₑ": {"in the ab plane": 6.7, "along c": 1.9}, "hole_density_of_states_mass_mₑ": 3.9, "effective_density_of_valence_states_at_300_K_per_cm3": 1.9e+20, "valence_top_at": "Γ", "distance_to_the_next_valence_band_eV": 0.01}, "structure": {"cell": {"a": 6.941, "c": 18.598}, "sites": [["Na", "6c", 0, 0, 0.1467], ["Ca", "6c", 0, 0, 0.3461], ["Cl", "18f", 0.0094, 0.3092, 0.2509]], "relaxed_in": "r²SCAN+rVV10", "starting_structure": "a calculated one, made by putting other elements into a structure from the Materials Project or the Crystallography Open Database and relaxing it with the learned potential PET-OMat"}, "ground_state": {"method": "r²SCAN+rVV10", "program": "dft", "energy_above_hull_meV_per_atom": 12, "magnetic_order": "none"}, "run_times": {"this_property": ["r²SCAN+rVV10 single point with band energies, 2 runs (10 atoms, 50 k-points): 4 s (bands at 6 k-points) and 10 s (bands at 40 k-points) on 4 vCPUs (Intel Xeon).", "r²SCAN+rVV10 single point with band energies, 4 runs (10 atoms, 50 k-points): from 5 s (bands at 244 k-points) to 8 s (bands at 320 k-points) on 16 vCPUs, summing to 25 s.", "BoltzTraP2, band interpolation and Boltzmann transport (10 atoms, 8 bands, 345 irreducible k-points): 21 s on 4 vCPUs (Intel Xeon).", "Together these used 9.0 vCPU-minutes."]}}